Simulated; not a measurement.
{"formula": "TmOCl", "space_group": "R-3m", "property": "refractive index and optical absorption", "method": {"name": "r²SCAN+rVV10 by independent particles, moved to HSE06's gap, without excitons, local fields, phonons or spin–orbit coupling", "program": "our DFT code", "known_error": "We have no test with 4f electrons held in the core, and in our tests on 54 other crystals with direct gaps over 1.2 eV, it missed the refractive index measured below the gap by 3% on average."}, "notes": ["Local fields would lower the index and the absorption most for light polarised perpendicular to its layers. In our tests on four layered semiconductors, that index less the one within the layers was 0.2 to 0.6 too high, so a large birefringence may be half the real one, and a small one many times too small or of the wrong sign. The 4f electrons of Tm are held in the core, so every transition from or to them is missing, and the real crystal can absorb light below these onsets.", "Coordinates of k are in the reciprocal axes of the conventional cell.", "The remaining notes are on the crystal's structure and ground state.", "Tm is calculated as trivalent, with its 4f electrons held in the core, so their moment and levels are left out. Its PAW file is pslibrary's, regenerated with an added f projector that was set by agreement with VASP.", "Tm's empty 4f level may really lie below the conduction band, and narrow the gap.", "The gap in r²SCAN+rVV10 is usually too narrow, unless a real 4f level lies inside it."], "caution": "The crystal's structure or ground state is in some doubt; see the notes after the results.", "structure": {"cell": {"a": 3.699, "c": 27.696}, "sites": [["Tm", "6c", 0, 0, 0.2171], ["O", "6c", 0, 0, 0.1367], ["Cl", "6c", 0, 0, 0.3877]], "relaxed_in": "r²SCAN+rVV10", "starting_structure": "a calculated one from the Materials Project"}, "values": {"refractive_index_at_long_wavelengths": 1.85, "electronic_permittivity": 3.42, "refractive_index_at_589_nm": 1.87, "refractive_index_at_589_nm_by_polarisation": {"across c": 1.88, "along c": 1.86}, "birefringence_at_long_wavelengths": 0.022, "birefringence_at_589_nm": 0.023, "abbe_number": 51, "onset_of_direct_absorption_at_1_per_μm_eV": 6.52, "onset_above_band_gap_eV": 0.52, "onset_of_direct_absorption_at_10_per_μm_eV": 7.06, "direct_absorption_at_589_nm_per_μm": 0, "efficiency_of_an_ideal_solar_cell_0.5_μm_thick_by_direct_absorption_percent": 0.0}, "ground_state": {"method": "r²SCAN+rVV10", "program": "our DFT code", "energy_above_hull_meV_per_atom": 0, "magnetic_order_without_4f_moments": "none"}, "notes_on_the_results": {"notes": ["Every transition is moved up by 0.98 eV, which makes the least direct gap 6.46 eV, as in HSE06. The band gap in HSE06 is 6.00 eV, and without phonons nothing is absorbed between the two.", "The transition across r²SCAN+rVV10's least direct gap, at a point near k = (0.33, 0.33, 0.5), is weak: its Kane energy 2|p|²/m is 0.02 eV, as a mean over polarisations (0.00 across c and 0.06 along c). The first transition at that point whose mean Kane energy is 1 eV or more lies 0.76 eV higher.", "Some polarisation reaches 1 per μm at 6.47 eV, and at 6.84 eV all of them do, a spread of 0.37 eV. By axis, it is first reached at 6.84 eV across c and 6.47 eV along c.", "Up to 13 eV, the mean ε₂, smoothed by 0.1 eV, has peaks of 5.8 at 8.9 eV, 6.6 at 10.3 eV and 8.6 at 11.3 eV.", "The onsets share the error of HSE06's gap. In our tests on crystals other than halides to which it gave 4 to 6 eV, HSE06 missed 14 measured band gaps by 0.4 eV on average, nearly always too narrow, and 28 edges of absorption by as much, either way.", "The remaining notes are on the crystal's structure and ground state.", "Learned potentials relaxed some other structures of this formula and put them higher, and DFT didn't calculate them, so one may still be lower."]}, "run_times": {"this_property": ["Our DFT code, HSE06 single point with band energies (6 atoms, 50 k-points, bands at 3 k-points): 13 s on 16 vCPUs (Intel Xeon).", "Our DFT code, r²SCAN+rVV10 single point with independent-particle optics (6 atoms, 169 k-points, 57 bands, k·p interpolation between the k-points): 27 s on 4 vCPUs (Intel Xeon).", "Our DFT code, r²SCAN+rVV10 single point with independent-particle optics (6 atoms, 169 k-points, 1 k-point for the optics, 24 empty bands): 13 s on 4 vCPUs (Intel Xeon).", "Together these used 6.1 vCPU-minutes."]}}